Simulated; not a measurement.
{"material": "A free film of anatase (I4₁/amd) TiO2 with (101) faces, 4 layers of cations thick, in a 2×1 cell, at its crystal's own lattice, with 1 × (NH3 taken up) on each face of the cell", "series": ["A free film of anatase (I4₁/amd) TiO2 with (101) faces, 4 layers of cations thick, in a 2×1 cell, at its crystal's own lattice, with both faces ended alike. What changes is the ending.", "A free film of anatase (I4₁/amd) TiO2 with (101) faces, 4 layers of cations thick, in a 2×1 cell, at its crystal's own lattice, with n × (NH3 taken up) on each face of the cell. What changes is the number n."], "method": "Plane-wave PAW DFT in VASP 6.6.1, with static nuclei and a 600 eV cutoff, on a neutral periodic film of Ti16O32H6N2 with 14 Å of vacuum and a dipole correction. It was cut from the crystal's r²SCAN+rVV10 structure (indexed on a cell of 3.775, 3.775 and 9.530 Å at 90.0°, 90.0° and 90.0°), with a face of 7.549 × 5.462 Å at 69.8°. Energies are on a 1×3 k-mesh that is shifted off Γ. Levels are on a 2×2 one with Γ, which can miss a band's edge, and so are HSE06's energies, as differences from r²SCAN+rVV10's. One-shot HSE06 is HSE06's energy and levels on r²SCAN+rVV10's orbitals, without self-consistency. There is no vibrational energy, substrate or electrode. The learned potential PET-MAD, with an electrostatic term of ours, relaxed 660 arrangements of a face on 2 cuts of the crystal, with the inside held, and then 45 whole films. It also relaxed 1 start made from the forms that like films take at another thickness or strain, in a smaller cell or in a like compound. With steps from PET-MAD, r²SCAN+rVV10 relaxed 2 structures, and this is the lowest that keeps the phase. The others ended +0.00 eV from it. No larger cell was searched, and no other phase unless this film or a like one fell into it. Its cations were cut only as they can be in the face's smallest cell. Every atom was free, with no symmetry. The other functionals' values are single points on that structure and on its crystal's. By our own marks, a film keeps its phase if at most a twentieth of its middle layers' bonds break, as few are new, and as vectors they lie within 0.35 Å of the crystal's on average. A bond that moves by over 1.2 Å counts as broken.", "known_errors": ["r²SCAN+rVV10's adsorption energies of water, with no vibrations, against 10 heats measured on oxides' powders: 39% off on average (our mark is 25%), and 10 are too large in size; the changes between them are 59% off (mark 50%), and 26 of 33 go the right way. This missed our marks.", "r²SCAN+rVV10's adsorption energies of water and ammonia, with no vibrations, against 6 from thermal desorption off single faces of TiO2 and MgO: 24% off on average (our mark is 25%), and 5 are too large in size; the changes between them are 40% off (mark 50%), and 6 of 6 go the right way. This met our marks.", "r²SCAN+rVV10's surface energies with water, against 7 measured on powders: 62% off on average (our mark is 25%), and 0 are too large in size; the changes between them are 92% off (mark 50%), and 13 of 17 go the right way. This missed our marks.", "The crystals' ionisation energies in HSE06, one-shot or self-consistent, against 9 from photoemission on oxides and GaN: 7% off on average (our mark is 10%), and 3 are too large in size; the changes between them are 71% off (mark 50%), and 24 of 27 go the right way. This missed our marks.", "A search with twice the effort, from another seed, found a lower form, by over 0.02 J/m², in 3 of 34 films with an ending or moved ions that keep their phase. The largest gain was 0.09 J/m², or 8% of their mean surface energy.", "The records give the forms so found, but a film with no such start may have missed as much.", "With hydrogen on the faces, the levels depend on which of several nearly tied arrangements is lowest. In 33 of our first 94 watered films with several forms, those within 0.1 eV of each other differed by over 0.5 eV in the vacuum's step, and by up to 1.9 eV, or 30% of an ionisation energy.", "In PBEsol, Quantum ESPRESSO's energies for each area differ from VASP's by 1.1% on average, in 82 of our bare films.", "On average over the 83 of our bare TiO2 films that had both, one-shot HSE06 differs from self-consistent HSE06 by 1.2% in the energy for each area, -0.04 eV (-0.4%) in the ionisation energy and +0.40 eV (+10.1%) in the gap.", "All these functionals put the anatase, brookite and α-PbO₂-type crystals under rutile, but calorimetry has the first two 27 and 7 meV per cation over it (Ranade et al., 2002), so comparisons of TiO2's phases are biased against rutile."], "thickness_at_the_crystal's_density_nm": 1.4, "r²SCAN+rVV10_phase": "Of the 60 bonds that its middle has as cut, it has broken 0, and it has made 0 new. As vectors they lie 0.10 Å from the crystal's. The coordination there is 5.9. So it keeps its phase.", "energies": {"about": "The film's energy over that of its crystal and the gases, for the area of its two faces, so it's their mean. The cell takes up 2 NH3, as free molecules at 0 K.", "surface_energy_J_per_m2": {"r²SCAN+rVV10": 0.347, "r²SCAN": 0.231, "PBEsol": 0.167, "LDA": 0.239, "one-shot HSE06": 0.199, "spread_as_percent_of_the_main_value": 52}, "the_compound's_usual_phase": "rutile (P4₂/mnm)", "the_film's_energy_over_that_phase's_crystal_and_the_gases_meV_per_cation": {"r²SCAN+rVV10": 100.4, "r²SCAN": 27.2, "PBEsol": -13.0, "LDA": 36.3, "one-shot HSE06": -30.4}, "its_own_crystal's_part_of_that_meV_per_cation": {"r²SCAN+rVV10": -4.3, "r²SCAN": -42.5, "PBEsol": -63.4, "LDA": -35.8, "one-shot HSE06": -90.5}, "coverage": "2.58 × (NH3 taken up) per nm²", "energy_of_the_change_from_the_bare_film_eV": {"for": "each (NH3 taken up)", "r²SCAN+rVV10": -1.2, "r²SCAN": -1.053, "PBEsol": -1.008, "LDA": -1.311, "one-shot HSE06": -0.909, "methods_agree_on_the_sign": "yes"}}, "r²SCAN+rVV10_stress": {"about": "The film's stress beyond its crystal's, as the mean of its two faces. It's positive where a face would shrink, and x is along the cell's first axis.", "surface_stress_N_per_m": {"xx": 2.07, "yy": 1.27, "xy": 0.0}}, "levels_eV": {"the_top's_vacuum_over_the_bottom's": {"r²SCAN+rVV10": -0.03, "r²SCAN": -0.03, "PBEsol": -0.03, "LDA": -0.03}, "about_the_edges": "Against the vacuum beside each face. The film's own edges are its last filled and first empty levels, wherever in the film they lie. The crystal's edges are those of the bulk, placed by the mean potential at the middle layers' cations, so they leave out surface states and confinement.", "the_film's_own_edges": {"r²SCAN+rVV10": {"top": {"ionisation_energy": 5.73, "electron_affinity": 3.03}, "bottom": {"ionisation_energy": 5.77, "electron_affinity": 3.06}, "gap": 2.7}, "one-shot HSE06": {"top": {"ionisation_energy": 6.43, "electron_affinity": 2.2}, "bottom": {"ionisation_energy": 6.46, "electron_affinity": 2.24}, "gap": 4.22}}, "the_crystal's_edges": {"r²SCAN+rVV10": {"top": {"ionisation_energy": 5.75, "electron_affinity": 3.21}, "bottom": {"ionisation_energy": 5.78, "electron_affinity": 3.24}, "gap": 2.54}, "one-shot HSE06": {"top": {"ionisation_energy": 6.45, "electron_affinity": 2.39}, "bottom": {"ionisation_energy": 6.49, "electron_affinity": 2.43}, "gap": 4.06}}, "change_in_the_crystal's_ionisation_energy_from_the_bare_film_as_the_faces'_mean": {"r²SCAN+rVV10": -1.97, "one-shot HSE06": -1.97, "methods_agree_on_the_sign": "yes"}}, "r²SCAN+rVV10_structure": {"about": "Coordinations are Hoppe's effective ones, with their weighted bond lengths. An anion's charge is Bader's, with its hydrogens'. A face's anions are those down to 1.2 Å under its outer layer of cations.", "space_group_within_0.05_A": "P1", "its_cut_leaves_two_like_faces": true, "the_crystal": {"coordination": 6.0, "bond_A": 1.945, "bader_charge_e": 2.36, "anions": ["8 O on 3 cations at 1.95 Å, -1.18 e"]}, "layers_of_cations_from_the_top": {"coordination": [5.3, 5.9, 5.9, 5.3], "bond_A": [1.934, 1.943, 1.943, 1.933], "bader_charge_e": [2.31, 2.36, 2.35, 2.31]}, "spacings_between_them_A": [3.516, 3.493, 3.517], "their_changes_from_the_crystal's_percent": [0.2, -0.5, 0.2], "each_face's_anions_and_any_foreign_ones_inside": {"top": ["1 NH3 on 1 cation at 2.28 Å, +0.09 e", "2 O on 2 cations at 1.85 Å, -1.09 e", "5 O on 3 cations at 1.97 Å, -1.20 e"], "bottom": ["1 NH3 on 1 cation at 2.29 Å, +0.09 e", "2 O on 2 cations at 1.85 Å, -1.09 e", "5 O on 3 cations at 1.97 Å, -1.20 e"]}, "cell_A": [[7.549, 0.0, 0.0], [1.887, 5.125, 0.0], [0.0, 0.0, 30.8]], "fractional_positions": {"H": "0.5662 0.4298 0.7725; 0.7944 0.2963 0.7623; 0.6492 0.1489 0.7464; 0.6016 0.3025 0.2545; 0.8234 0.1732 0.2397; 0.6734 0.0237 0.2275", "N": "0.6632 0.3267 0.7504; 0.7104 0.1303 0.2504", "O": "0.5457 0.8521 0.7097; 0.0343 0.8441 0.7075; 0.3895 0.4336 0.6866; 0.8961 0.4298 0.6862; 0.2148 0.1451 0.6627; 0.7123 0.1528 0.6611; 0.5703 0.7147 0.6328; 0.0733 0.7144 0.6302; 0.4607 0.1495 0.5963; 0.9661 0.1496 0.5955; 0.8188 0.7274 0.5662; 0.3190 0.7276 0.5657; 0.6420 0.4349 0.5490; 0.1415 0.4375 0.5474; 0.5000 0.0101 0.5190; 0.9957 0.0134 0.5180; 0.3933 0.4389 0.4827; 0.8883 0.4419 0.4816; 0.2473 0.0148 0.4533; 0.7468 0.0171 0.4517; 0.0697 0.7242 0.4351; 0.5698 0.7251 0.4344; 0.4230 0.3028 0.4053; 0.9284 0.3023 0.4043; 0.3133 0.7376 0.3705; 0.8191 0.7374 0.3678; 0.6770 0.2995 0.3397; 0.1745 0.3059 0.3380; 0.4931 0.0209 0.3151; 0.9997 0.0190 0.3134; 0.3576 0.6055 0.2932; 0.8451 0.6015 0.2909", "Ti": "0.6187 0.5265 0.6843; 0.1187 0.5314 0.6788; 0.4835 0.0687 0.6612; 0.9810 0.0745 0.6606; 0.5497 0.8018 0.5699; 0.0498 0.8069 0.5673; 0.4111 0.3587 0.5460; 0.9095 0.3646 0.5450; 0.4797 0.0869 0.4558; 0.9772 0.0941 0.4546; 0.3387 0.6461 0.4335; 0.8394 0.6497 0.4306; 0.4075 0.3758 0.3406; 0.9048 0.3843 0.3390; 0.2706 0.9193 0.3218; 0.7709 0.9261 0.3164"}}, "run_times": ["a crystal's r²SCAN+rVV10 relaxation in VASP, with steps from PET-MAD, 2 runs (6 atoms): 218 to 370 s each on 8 vCPUs (AMD EPYC, Intel Xeon).", "a search of the faces with the learned potential PET-MAD, 7 runs (24 to 56 atoms): 86 to 343 s each on 16 vCPUs (AMD EPYC).", "a film's r²SCAN+rVV10 relaxation in VASP, with steps from PET-MAD, 3 runs (24 to 56 atoms): 481 to 949 s each on 16 vCPUs (AMD EPYC, Intel Xeon).", "relaxations with the learned potential PET-MAD, 4 runs (24 to 56 atoms): 19 to 49 s each on 8 vCPUs (AMD EPYC).", "a film's single points in VASP, in r²SCAN+rVV10, r²SCAN, PBEsol and the LDA, with Bader's charges by critic2, 2 runs (24 to 56 atoms): 494 to 1,541 s each on 16 vCPUs (AMD EPYC, Intel Xeon).", "a film's one-shot HSE06 single point in VASP, after one in r²SCAN+rVV10, 2 runs (24 to 56 atoms): 247 to 1,077 s each on 16 vCPUs (AMD EPYC).", "a crystal's single points in VASP, in r²SCAN+rVV10, r²SCAN, PBEsol and the LDA, with Bader's charges by critic2, 4 runs (6 to 12 atoms): 102 to 302 s each on 8 vCPUs (AMD EPYC, Intel Xeon).", "a crystal's one-shot HSE06 single point in VASP, after one in r²SCAN+rVV10, 4 runs (6 to 12 atoms): 72 to 351 s each on 8 vCPUs (AMD EPYC, Intel Xeon).", "a film's HSE06 single point in VASP, after one in r²SCAN+rVV10 (24 atoms): 4,934 s on 16 vCPUs (AMD EPYC).", "a crystal's HSE06 single point in VASP, after one in r²SCAN+rVV10 (6 atoms): 1,306 s on 16 vCPUs (AMD EPYC).", "a molecule's r²SCAN+rVV10 relaxation in VASP, and its single points in the other functionals (4 atoms): 344 s on 16 vCPUs (Intel Xeon)."]}